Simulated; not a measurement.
{"formula": "AgCu2F6", "space_group": "C2/m", "property": "Raman spectrum", "method": {"name": "harmonic modes at Γ, from force constants by displacements in r²SCAN", "program": "The DFT code, with our own scripts for the modes and their symmetries", "known_error": "In our tests on 8 metals, half of 23 measured Raman lines were met within 2.1%, but three were 13 to 15% off."}, "notes": ["Only a few kinds of bond are examined in naming a mode's motion, so it may also stretch others.", "The lines' areas aren't calculated.", "Scattering by magnons is left out.", "The k-points can move a metal's low modes far: in our tests a denser mesh raised one by half in one metal, and made a large imaginary one real in another.", "The remaining notes are on the crystal's structure and ground state.", "Without a U, r²SCAN can turn an insulating oxide or halide with moments into a metal.", "r²SCAN can give a metal moments that are too large, or that the real one lacks, and can choose the wrong order."], "caution": "Some of these results are doubtful; see the notes after them.", "structure": {"cell": {"a": 5.452, "b": 8.634, "c": 4.875, "beta": 90.06}, "sites": [["Ag", "2a", 0, 0, 0], ["Cu", "4h", 0, 0.3314, 0.5], ["F", "4i", 0.3747, 0, 0.7178], ["F", "8j", 0.165, 0.1788, 0.2842]], "relaxed_in": "r²SCAN", "starting_structure": "a calculated one from the Alexandria database"}, "values": {"lines_allowed_by_symmetry": 12, "strongest_line_cm-1": null, "strongest_line_percent_of_area": null, "strongest_line_efficiency_1e-9_per_cm_per_sr": null, "total_efficiency_1e-9_per_cm_per_sr": null, "lines": [{"frequency_cm-1": 121, "symmetry": "Bg", "kinetic_energy_and_motion": "F 61%, Cu 39%"}, {"frequency_cm-1": 155, "symmetry": "Bg", "kinetic_energy_and_motion": "Cu 53%, F 47%"}, {"frequency_cm-1": 156, "symmetry": "Ag", "kinetic_energy_and_motion": "F 99%"}, {"frequency_cm-1": 209, "symmetry": "Ag", "kinetic_energy_and_motion": "F 100%; stretches Cu–F"}, {"frequency_cm-1": 221, "symmetry": "Ag", "kinetic_energy_and_motion": "F 94%"}, {"frequency_cm-1": 227, "symmetry": "Bg", "kinetic_energy_and_motion": "Cu 67%, F 33%"}, {"frequency_cm-1": 246, "symmetry": "Ag", "kinetic_energy_and_motion": "Cu 64%, F 36%"}, {"frequency_cm-1": 262, "symmetry": "Bg", "kinetic_energy_and_motion": "F 89%; stretches Cu–F"}, {"frequency_cm-1": 327, "symmetry": "Bg", "kinetic_energy_and_motion": "F 96%; stretches Cu–F"}, {"frequency_cm-1": 416, "symmetry": "Ag", "kinetic_energy_and_motion": "F 96%; stretches Cu–F"}, {"frequency_cm-1": 435, "symmetry": "Bg", "kinetic_energy_and_motion": "F 73%, Cu 27%; stretches Cu–F"}, {"frequency_cm-1": 464, "symmetry": "Ag", "kinetic_energy_and_motion": "F 75%, Cu 25%; stretches Cu–F"}], "optical_modes_by_where_symmetry_allows_them": {"Raman": "6Ag + 6Bg", "infrared": "5Au + 7Bu"}}, "ground_state": {"method": "r²SCAN", "program": "dft", "energy_above_hull_meV_per_atom": 15, "magnetic_order": "ferromagnetic"}, "notes_on_the_results": {"notes": ["In r²SCAN the crystal has no gap, so any laser would be in resonance.", "A separate calculation of its harmonic spectrum, by frozen waves, found no imaginary mode at its own wavevectors.", "The remaining notes are on the crystal's structure and ground state.", "The crystal's relaxation began in space group P-31m with 9 atoms in the primitive cell, and didn't keep that symmetry."]}, "run_times": {"this_property": ["r²SCAN finite-difference Γ-point phonons with their ground state (9 atoms, 720 k-points, spin-polarised): 20 min on 16 vCPUs (Intel Xeon)."]}}